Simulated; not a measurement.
{"formula": "IrPtZnGa", "space_group": "F-43m", "property": "plasma frequency and Fermi velocity", "method": {"name": "r²SCAN", "program": "The DFT code and BoltzTraP2 26.3.1", "known_error": "In our tests on 28 metals, its plasma frequencies missed the measured ones by 13% in the median and were mostly too high, most of all in the magnets Fe and FeSn, at 1.7 and 2.6 times the measured."}, "notes": ["BoltzTraP2 interpolated the bands from 120 irreducible k-points. The sums over the Fermi surface are at 300 K, without spin–orbit coupling. The plasma frequency is Drude's, unscreened. All electrons are taken to have one mean free path λ, which isn't calculated. Correlations that make electrons heavier are left out."], "values": {"plasma_frequency_eV": 5.84, "rms_fermi_velocity_1e5_m_per_s": 6.23, "resistivity_times_mean_free_path_1e-16_ohm_m2": 12.4}, "structure": {"cell": {"a": 6.07}, "sites": [["Ir", "4a", 0, 0, 0], ["Pt", "4b", 0.5, 0.5, 0.5], ["Zn", "4c", 0.25, 0.25, 0.25], ["Ga", "4d", 0.75, 0.75, 0.75]], "relaxed_in": "r²SCAN", "starting_structure": "a calculated one from the Alexandria database"}, "ground_state": {"method": "r²SCAN", "program": "dft", "energy_above_hull_meV_per_atom": 85, "magnetic_order": "none"}, "notes_on_the_results": {"notes": ["On their own k-mesh, these sums have 0.47 states per eV and atom at the Fermi level."]}, "run_times": {"this_property": ["r²SCAN single point with band energies, 3 runs (4 atoms, 9×9×9 k-mesh): from 8 s (bands at 56 k-points) to 26 s (bands at 120 k-points) on 4 vCPUs (Intel Xeon), summing to 53 s.", "BoltzTraP2, band interpolation and Boltzmann transport, 2 runs (4 atoms, 5 bands): 9 s (120 irreducible k-points) and 14 s (56 irreducible k-points) on 4 vCPUs (AMD EPYC).", "Together these used 5.1 vCPU-minutes."]}}